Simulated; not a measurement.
{"formula": "Zr6FeNi", "space_group": "Amm2", "property": "electric field gradients and quadrupole couplings", "method": {"name": "r²SCAN", "program": "our DFT code", "known_error": "In our tests on 74 crystals, none a known magnet or with a U, 83 quadrupole couplings lay typically 10% from the measured ones, but small ones can be far off, and in four salts with nearly degenerate d orbitals Fe's Mössbauer splittings were mostly 1.6 to 3 times too large."}, "notes": ["The gradients are for atoms at rest. Vzz is the tensor's principal value of largest size. A coupling is the size of eQVzz/h, for the isotope's tabulated quadrupole moment Q (Stone, IAEA, INDC(NDS)-0833, 2021). A site's number counts its element's sites in the structure's order.", "The gradient at Ni is less sure than the known error says. In our repeats of gradients over 0.3 × 10²¹ V/m² that passed our other checks, our DFT code's and VASP's sizes differed by over a quarter at 17 of 48 sites of Ni and 12 of 44 of Ir, against 4% of all others.", "The gradients are those of the magnetic state, whose order, uneven filling of the orbitals or slight distortion can give a site a gradient or an asymmetry that the structure's symmetry forbids. Where it makes a site's atoms differ, the largest is given. An NQR line leaves out the hyperfine field of that order, which would split it.", "The remaining notes are on the crystal's structure and ground state.", "r²SCAN puts the magnetic metals Cr, Fe and Co too low in energy beside many of their compounds, so one that has been made can seem unstable, most of all where that element is among its competing phases.", "r²SCAN can give a metal moments that are too large, or that the real one lacks, and can choose the wrong order."], "caution": "Some of these results are doubtful; see the notes after them.", "values": {"sites": {"Zr1": {"Vzz_1e21_V_per_m2": 2.42, "asymmetry": 0.47, "isotope": "91Zr", "quadrupole_coupling_size_MHz": 10.3, "highest_NQR_line_MHz": 2.97}, "Zr2": {"Vzz_1e21_V_per_m2": -3.92, "asymmetry": 0.38, "isotope": "91Zr", "quadrupole_coupling_size_MHz": 16.7, "highest_NQR_line_MHz": 4.88}, "Zr3": {"Vzz_1e21_V_per_m2": -2.0, "asymmetry": 0.81, "isotope": "91Zr", "quadrupole_coupling_size_MHz": 8.53, "highest_NQR_line_MHz": 2.33}, "Zr4": {"Vzz_1e21_V_per_m2": -3.38, "asymmetry": 0.08, "isotope": "91Zr", "quadrupole_coupling_size_MHz": 14.4, "highest_NQR_line_MHz": 4.31}, "Fe": {"Vzz_1e21_V_per_m2": 4.48, "asymmetry": 0.45}, "Ni": {"Vzz_1e21_V_per_m2": 6.51, "asymmetry": 0.31, "Vzz_axis": "along b", "isotope": "61Ni", "quadrupole_coupling_size_MHz": 25.5, "highest_NQR_line_MHz": 12.9}}}, "structure": {"cell": {"a": 9.015, "b": 3.268, "c": 10.903}, "sites": [["Zr", "2a", 0, 0, 0], ["Zr", "2b", 0.5, 0, 0.1533], ["Zr", "4c", 0.195, 0, 0.7111], ["Zr", "4c", 0.3043, 0, 0.4416], ["Fe", "2a", 0, 0, 0.3079], ["Ni", "2b", 0.5, 0, 0.8495]], "relaxed_in": "r²SCAN", "starting_structure": "a calculated one from the Open Quantum Materials Database"}, "ground_state": {"method": "r²SCAN", "program": "our DFT code", "energy_above_hull_meV_per_atom": 46, "magnetic_order": "antiferromagnetic"}, "notes_on_the_results": {"notes": ["By Löwdin's projections, Ni's d orbitals hold 8.79 electrons, and dxy + dx²−y² − (dxz + dyz)/2 − dz² is −0.02, with z along the axis of Vzz. These counts move charge from anions to cations, so they compare only between sites with like neighbours, and to about 0.03 electron. A positive imbalance makes Vzz more positive, but uneven p orbitals, which aren't counted, often outweigh it.", "At Zr1, Zr2, Zr3, Zr4 and Fe, a coarser mesh of k-points may change the gradient by up to a quarter, or by 0.04 × 10²¹ V/m² where it is small.", "Where the asymmetry is near 1, Vzz's sign and axis say little."]}, "run_times": {"this_property": ["Our DFT code, r²SCAN single point with electric field gradients, 2 runs (16 atoms, spin-polarised): 98 s (264 k-points) and 2.4 min (560 k-points) on 16 vCPUs (AMD EPYC).", "Our DFT code, r²SCAN single point (16 atoms, 264 k-points, spin-polarised): 91 s on 16 vCPUs (AMD EPYC).", "Together these used 88 vCPU-minutes."]}}